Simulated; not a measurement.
{"subject": "Segregation of Zn in place of Al to the Σ3 (112)[1-10] symmetric tilt boundary of RuAl (CsCl type)", "series": ["Guests in place of Al at the Σ3 (112)[1-10] symmetric tilt boundary of RuAl (CsCl type), in which the guest changes", "Zn in place of Al at the grain boundaries of RuAl (CsCl type), in which the boundary changes"], "method": "Plane-wave PAW r²SCAN, at a cutoff of 450 eV, with no spin–orbit coupling, zero-point energy or entropy. The periodic cell has 176 sites and one guest for every 0.87 nm² of the boundary, 9.9 Å from its images. Its size is fixed, and its second boundary, whose atoms are held, is 13.5 Å away. The learned potential PET-MAD proposed forms at the boundary from 30 starts. r²SCAN relaxed 3 of those forms, mostly the likeliest to be lowest. The perfect crystal, in a cell of 128 sites, was searched likewise. Throughout, the perfect crystal included, the guest replaces one Al atom. It may prefer another sort of site, which isn't compared here. A guest beside a vacancy wasn't tried, and a large one may lie lower there. Relaxations ran to 0.015 eV/Å, looser than the program's default, on 4 k-points with a Gaussian smearing of 0.25 eV. Each energy is a single point on 24 k-points, at a smearing of 0.15 eV, with a search for lower electronic states, extrapolated to no smearing. In those the program solves a few k-points and interpolates to the rest, which isn't its default, and the search's trials take a coarser mesh. The other cells' meshes are about as dense. The other methods are such single points on r²SCAN's lowest structures, scaled to their own volume of RuAl: PBEsol (360 eV, lengths × 0.9975) and RPBE (360 eV, lengths × 1.0131). Neighbours are an element's atoms up to 1.25 times as far as its nearest. A segregation energy is a form's energy less that of the guest's lowest form in the perfect crystal, so a negative one means that the boundary binds it. Whether the guest would dissolve or precipitate isn't tested.", "known_errors": "In our tests on 6 cases in conducting compounds, twice the area moved the lowest segregation energy by 0.03 eV on average (3% of the mean size, and at most 0.05 eV), and the change in the work of separation by 0.02 eV on average (2% of the mean size, and at most 0.03 eV). Harder searches on other potentials found a form over 0.05 eV lower, in the bulk or at the boundary, in 1 of 20 random cases, and on the faces in 1 of 20. The wider cells were of NiAl, RuAl and TiN, the searches were in those, ZrN and TaN, and neither had a silicide or an antisite.", "lab_check": "Too few measurements could be compared to pass or fail our segregation energies in conducting compounds. Against the only one, a loosely measured free energy in NiAl, r²SCAN bound the guest too strongly, by 438% of the measured size.", "clean_boundary": {"method": "r²SCAN", "crystal": "CsCl type", "sigma": 3, "disorientation_deg": 60.0, "energy_J_m2": 0.633, "excess_volume_A": 0.14, "work_of_separation_J_m2": 4.86, "roomiest_hole_radius_A": 1.87, "roomiest_hole_radius_in_the_bulk_A": 1.67, "repeat_in_coincidence_cells": 1, "found_by": "A search of 1,492 trials on interatomic potentials, ranked by the learned PET-MAD, varied the grains' slide, the boundary's number of atoms and its repeat, at the crystal's composition. r²SCAN relaxed the lowest candidates, and this is the lowest of those that ended soundly, or the simplest that ties with it."}, "doubts": ["Some of these results are doubtful; see the notes after them."], "in_the_perfect_crystal": [{"form": "in place of Al", "r²SCAN": {"site_without_the_guest": {"neighbours": "8 Ru at a mean 2.58 Å and 6 Al at a mean 2.98 Å", "Voronoi_volume_A3": 13.3}, "guest_to_neighbours_A": {"Ru": [2.58, 2.58, 2.58, 2.58, 2.58, 2.58, 2.58, 2.58], "Al": [2.99, 2.99, 2.99, 2.99, 2.99, 2.99]}, "guest_Voronoi_volume_A3": 13.3, "largest_move_of_the_host_A": 0.01, "guest_Bader_charge_e": 0.3}}], "at_the_boundary": [{"form": "in place of Al, 1.4 Å from the plane", "such_places_per_nm2": 9.18, "r²SCAN": {"site_without_the_guest": {"neighbours": "7 Ru at a mean 2.59 Å and 6 Al at a mean 2.92 Å", "Voronoi_volume_A3": 13.7}, "guest_to_neighbours_A": {"Ru": [2.57, 2.57, 2.58, 2.6, 2.6, 2.66, 2.67], "Al": [2.63, 2.94, 2.95, 2.99, 2.99, 2.99]}, "guest_Voronoi_volume_A3": 13.7, "largest_move_of_the_host_A": 0.02, "guest_Bader_charge_e": 0.18, "segregation_energy_eV": -0.29}}, {"form": "in place of Al, on the plane (the roomiest site)", "such_places_per_nm2": 4.59, "r²SCAN": {"site_without_the_guest": {"neighbours": "8 Ru at a mean 2.61 Å and 6 Al at a mean 3.04 Å", "Voronoi_volume_A3": 13.8}, "guest_to_neighbours_A": {"Ru": [2.56, 2.57, 2.57, 2.62, 2.65, 2.65, 2.65, 2.65], "Al": [2.96, 2.96, 2.96, 2.96, 3.16, 3.17]}, "guest_Voronoi_volume_A3": 13.8, "largest_move_of_the_host_A": 0.03, "guest_Bader_charge_e": 0.29, "segregation_energy_eV": -0.15}}, {"form": "in place of Al, 2.5 Å from the plane (the tightest site)", "such_places_per_nm2": 9.18, "r²SCAN": {"site_without_the_guest": {"neighbours": "8 Ru at a mean 2.59 Å and 6 Al at a mean 3.00 Å", "Voronoi_volume_A3": 13.4}, "guest_to_neighbours_A": {"Ru": [2.58, 2.58, 2.58, 2.59, 2.6, 2.6, 2.6, 2.61], "Al": [2.93, 2.93, 2.97, 3.03, 3.04, 3.11]}, "guest_Voronoi_volume_A3": 13.4, "largest_move_of_the_host_A": 0.02, "guest_Bader_charge_e": 0.29, "segregation_energy_eV": -0.1}}], "lowest_form": {"segregation_energy_eV": {"r²SCAN": -0.29, "PBEsol": -0.28, "RPBE": -0.28}, "agreement": "The methods agree on the sign. In r²SCAN, PBEsol and RPBE the boundary binds the guest. They span 0.01 eV, or 3% of the largest."}, "cohesion": {"method": "The cell is parted at the weakest cut that was found for the clean boundary (others may be as weak) by 13 Å of vacuum, with a dipole correction, and relaxed. The change in the work of separation is the guest's energy on the faces less that in its lowest form at the boundary (Rice and Wang's measure), so a positive one strengthens it and a negative one embrittles it. This is ideal brittle parting, with no plasticity, and it matters only as far as the guest gathers there. r²SCAN relaxed 3 of the potential's forms on the faces.", "lab_check": "Too few measurements could be compared to pass or fail our changes to cohesion in conducting compounds. r²SCAN had the right sign for 0 of 2 guests that mechanical tests find to strengthen NiAl's boundaries, or for 2 of 2 with the guest left where the cut finds it. No other compound was checked.", "doubts": ["Some of these results are doubtful; see the notes after them."], "with_the_guest_in_its_lowest_form_on_or_just_under_either_face": {"form": "in place of Al, 0.2 Å beyond the outermost plane of a face that ends in Al and Ru", "r²SCAN": {"site_without_the_guest": {"neighbours": "5 Ru at a mean 2.56 Å and 3 Al at a mean 2.90 Å"}, "guest_to_neighbours_A": {"Ru": [2.57, 2.58, 2.6, 2.64, 2.64], "Al": [2.96, 2.97, 3.15]}, "largest_move_of_the_host_A": 0.13, "guest_Bader_charge_e": 0.18, "change_in_work_function_eV": 0.01, "segregation_energy_eV": -0.76}, "change_in_work_of_separation_eV_per_guest": {"r²SCAN": -0.48, "PBEsol": -0.29, "RPBE": -0.43}, "at_this_coverage": {"r²SCAN": {"J_m2": -0.09, "percent_of_the_clean_work": -1.8}}, "agreement": "The methods agree on the sign. In r²SCAN, PBEsol and RPBE it lowers the work of separation of the boundary. They span 0.19 eV, or 40% of the largest."}, "with_the_guest_left_where_that_cut_finds_it": "the same form", "notes_on_the_results": {"doubts": ["In r²SCAN, on the faces, the cell without the guest is magnetic, which may be an artefact."]}}, "structure": {"about": "The lowest form at the boundary, relaxed in r²SCAN, in Å, from the guest outwards. The boundary is normal to z.", "cell": [[8.437, 5.167, 0.0], [-8.437, 5.167, 0.0], [0.0, 0.0, 27.069]], "atoms": "Zn 0.00 0.00 0.00; Ru -2.11 0.88 -1.18; Ru 2.11 0.88 -1.18; Ru 0.00 -2.58 0.02; Ru 0.00 2.60 0.01; Ru 0.00 -0.89 -2.44; Al 0.00 -0.01 2.63; Ru 2.13 -0.97 1.28; Ru -2.13 -0.97 1.28; Al 2.11 1.60 1.28; Al -2.12 1.61 1.28; Al -2.11 -1.71 -1.24; Al 2.11 -1.71 -1.24; Al 0.00 1.68 -2.47; Ru 0.00 -2.58 2.53; Ru 0.00 2.60 2.53; Al -2.11 -0.01 -3.64; Al 2.11 -0.01 -3.64; Al 4.22 -0.01 -0.09; Al -4.22 -0.01 -0.09; Al -2.11 3.46 -1.24; Al 2.11 3.46 -1.24; Al 0.00 -3.48 -2.47; Al 2.11 -3.56 1.28; Al -2.12 -3.56 1.28; Ru -2.11 0.88 3.73; Ru 2.11 0.88 3.73; Al 2.11 -1.71 3.79; Al -2.11 -1.71 3.79; Ru 0.00 4.28 -2.46; Ru -2.11 2.57 -3.65; Ru 2.11 2.57 -3.65; Ru 4.21 2.59 0.01; Ru 4.22 -2.58 0.01; Ru 2.11 -2.60 -3.65; Ru -2.11 -2.60 -3.65; Ru 0.00 0.82 -4.89; Ru -4.22 -0.89 -2.46; Ru 4.22 -0.89 -2.46; Al -4.22 -0.01 2.64; Al 4.22 -0.01 2.64; Ru 0.00 -0.89 5.01; Al 0.00 5.16 -0.08; Al -4.22 1.68 -2.47; Al 4.22 1.68 -2.47; Al 0.00 -1.76 -4.88; Al 0.00 1.69 5.02; Ru 4.22 -2.57 2.53; Al 2.11 3.46 3.79; Al -2.11 3.46 3.79; Ru -4.22 -2.57 2.53; Al 0.00 5.15 2.64; Al 0.00 3.40 -4.89; Al 0.00 -3.48 5.02; Ru -6.33 0.88 -1.18; Ru 6.33 0.88 -1.18; Ru 2.11 -0.87 -6.09; Ru -2.11 -0.87 -6.09; Ru -4.22 0.82 -4.89; Ru 4.22 0.82 -4.89; Ru 6.33 -0.96 1.28; Ru -6.33 -0.96 1.28; Ru 0.00 -4.34 -4.89; Al 2.11 -0.01 6.20; Al -2.11 -0.01 6.20; Ru 0.00 4.28 5.01; Ru 4.22 -0.89 5.01; Ru -4.22 -0.89 5.01; Al -2.11 1.71 -6.09; Al 2.11 1.71 -6.09; Al 4.22 -1.76 -4.89; Al -4.22 -1.76 -4.89; Al -4.22 1.69 5.02; Al 4.22 1.69 5.02; Ru -2.11 2.57 6.21; Ru 2.11 2.57 6.21; Ru -2.11 -2.60 6.21; Ru 2.11 -2.60 6.21; Al -6.33 -0.01 -3.64; Al 6.33 -0.01 -3.64; Al 2.11 -3.45 -6.09; Al -2.11 -3.45 -6.09; Al 0.00 -0.04 -7.34; Ru -6.33 0.88 3.73; Ru 6.33 0.88 3.73; Ru 0.00 0.82 7.44; Al 0.00 -1.76 7.45; Ru 0.00 2.55 -7.32; Ru 0.00 -2.62 -7.32; Al 0.00 3.40 7.45; Al 4.22 -0.04 -7.34; Al -4.22 -0.04 -7.34; Ru 4.22 0.82 7.44; Ru -4.22 0.82 7.44; Ru 0.00 -4.35 7.45; Al -4.22 -1.76 7.45; Al 4.22 -1.76 7.45; Ru -2.11 0.84 -8.52; Ru 2.11 0.84 -8.52; Ru 6.33 -0.87 -6.09; Ru -6.33 -0.87 -6.09; Ru -4.22 2.55 -7.33; Ru 4.22 2.55 -7.33; Al 6.33 -0.01 6.20; Al -6.33 -0.01 6.20; Al 2.11 -1.74 -8.51; Al -2.11 -1.74 -8.51; Ru -2.11 -0.87 8.64; Ru 2.11 -0.87 8.64; Al 0.00 5.13 -7.33; Al 2.11 1.71 8.64; Al -2.11 1.71 8.64; Al 2.11 3.43 -8.51; Al -2.11 3.43 -8.51; Al 2.11 -3.45 8.64; Al -2.11 -3.45 8.64; Ru 0.00 -0.93 -9.80; Al 0.00 1.66 -9.74; Al 0.00 -0.04 9.89; Ru 0.00 2.55 9.88; Ru 0.00 -2.62 9.88; Al 0.00 -3.51 -9.74; Ru 6.33 0.84 -8.52; Ru -6.33 0.84 -8.52; Ru 0.00 4.24 -9.80; Ru 4.22 -0.93 -9.80; Ru -4.22 -0.93 -9.80; Al 4.22 1.66 -9.74; Al -4.22 1.66 -9.74; Ru -6.33 -0.87 8.64; Ru 6.33 -0.87 8.64; Al -4.22 -0.04 9.89; Al 4.22 -0.04 9.89; Ru 4.22 2.55 9.88; Ru -4.22 2.55 9.88; Al -2.11 -0.04 -10.89; Al 2.11 -0.04 -10.89; Al 0.00 5.13 9.89; Ru -2.11 0.84 11.07; Ru 2.11 0.84 11.07; Al 2.11 -1.74 11.07; Al -2.11 -1.74 11.07; Ru -2.11 2.52 -11.00; Ru 2.11 2.52 -11.00; Ru -2.11 -2.64 -11.00; Ru 2.11 -2.64 -11.00; Al 2.11 3.43 11.07; Al -2.11 3.43 11.07; Ru 0.00 0.91 -12.26; Al 0.00 -1.66 -12.26; Ru 0.00 -0.93 12.36; Al 0.00 1.66 12.29; Al -6.33 -0.04 -10.89; Al 6.33 -0.04 -10.89; Al 0.00 3.51 -12.26; Ru -6.33 0.84 11.07; Ru 6.33 0.84 11.07; Al 0.00 -3.51 12.30; Ru 0.00 -4.26 -12.26; Ru -4.22 0.91 -12.26; Ru 4.22 0.91 -12.26; Ru 0.00 4.23 12.36; Al -4.22 -1.66 -12.26; Al 4.22 -1.66 -12.26; Ru 4.22 -0.93 12.36; Ru -4.22 -0.93 12.36; Al -4.22 1.66 12.29; Al 4.22 1.66 12.30; Al -2.11 -0.04 13.45; Al 2.11 -0.04 13.45; Ru -2.11 2.52 -13.51; Ru 2.11 2.52 -13.51; Ru -2.11 -2.64 -13.51; Ru 2.11 -2.64 -13.51; Al -6.33 -0.04 13.45; Al 6.33 -0.04 13.45"}, "notes_on_the_results": {"doubts": ["In r²SCAN, at the boundary, the cell without the guest is magnetic, which may be an artefact."]}, "run_times": ["relaxations with the learned potential PET-MAD, which propose the guest's sites, 3 runs (128 to 176 atoms): 40 to 207 s each on 16 vCPUs (AMD EPYC, Intel Xeon).", "r²SCAN relaxation, 7 runs (128 to 176 atoms): 93 to 319 s each on 8 vCPUs (AMD EPYC).", "r²SCAN single point, with a search for lower electronic states, in the DFT code (128 atoms): 162 s on 16 vCPUs (AMD EPYC).", "r²SCAN single point, with a search for lower electronic states, in the DFT code, 7 runs (128 to 176 atoms): 29 to 102 s each on one H200.", "PBEsol stresses of the perfect crystal, for its lattice, in the DFT code (2 atoms): 5 s on 16 vCPUs (AMD EPYC).", "PBEsol single point, with a search for lower electronic states, in the DFT code (128 atoms): 19 s on one H100.", "PBEsol single point, with a search for lower electronic states, in the DFT code, 5 runs (128 to 176 atoms): 17 to 33 s each on one H200.", "RPBE stresses of the perfect crystal, for its lattice, in the DFT code (2 atoms): 5 s on 16 vCPUs (AMD EPYC).", "RPBE single point, with a search for lower electronic states, in the DFT code, 3 runs (128 to 176 atoms): 21 to 50 s each on one H200.", "RPBE single point, with a search for lower electronic states, in the DFT code, 3 runs (128 to 176 atoms): 21 to 40 s each on one H100.", "r²SCAN relaxation, 4 runs (176 atoms): 24 to 38 s each on one H200.", "r²SCAN relaxation (176 atoms): 43 s on one H100."]}